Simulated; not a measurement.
{"formula": "LaSc(AsO4)2", "space_group": "P-3m1", "property": "elastic stiffness", "method": {"name": "r²SCAN, from the stresses under strains of about 1% with the atoms relaxed, at 0 K", "program": "dft", "known_error": "In our tests of r²SCAN on semiconductors and insulators without moments, the bulk modulus was typically 6% from the measured one (167 crystals), and the shear modulus 4%, mostly too high (57)."}, "notes": ["The constants are the independent ones, in Voigt's notation, with x along a and y in the plane of a and b.", "The first three moduli are a polycrystal's, as Hill's means of Reuss's and Voigt's bounds, and they give the sound speeds and the Debye temperature. The hydrostatic bulk modulus is a single crystal's, in the limit of zero pressure. The minimum conductivity is Cahill's estimate of what vibrations alone would carry in the same solid fully disordered, at high temperature, and isn't the crystal's.", "An elastically stable crystal can still have unstable vibrations.", "The remaining notes are on the crystal's structure and ground state.", "The gap in r²SCAN is typically 20 to 30% too narrow, by our tests."], "structure": {"cell": {"a": 5.409, "c": 6.937}, "sites": [["La", "1a", 0, 0, 0], ["Sc", "1b", 0, 0, 0.5], ["As", "2d", "1/3", "2/3", 0.2207], ["O", "2d", "1/3", "2/3", 0.9804], ["O", "6i", 0.1632, 0.8368, 0.298]], "relaxed_in": "r²SCAN", "starting_structure": "a calculated one from the Alexandria database"}, "values": {"bulk_modulus_GPa": 107, "shear_modulus_GPa": 39.8, "young_modulus_GPa": 106, "poisson_ratio": 0.33, "elastically_stable": true, "elastic_constants_GPa": {"C11": 182, "C12": 101, "C13": 60.1, "C33": 167, "C44": 40.4, "C14": 19.3}, "density_g_per_cm3": 4.36, "hydrostatic_bulk_modulus_GPa": 106, "bulk_modulus_bounds_GPa": [106, 108], "shear_modulus_bounds_GPa": [34.7, 44.9], "universal_anisotropy_index": 1.5, "bulk_over_shear_modulus": 2.69, "young_moduli_along_x_y_z_GPa": [99.3, 99.3, 141], "linear_compressibilities_along_x_y_z_per_TPa": [2.68, 2.68, 4.06], "longitudinal_sound_speed_km_per_s": 6.06, "transverse_sound_speed_km_per_s": 3.02, "mean_sound_speed_km_per_s": 3.39, "debye_temperature_K": 412, "minimum_lattice_thermal_conductivity_W_per_m_K": 1.1}, "ground_state": {"method": "r²SCAN", "program": "dft", "energy_above_hull_meV_per_atom": 85, "magnetic_order": "none"}, "run_times": {"this_property": ["r²SCAN relaxation in a fixed cell for the elastic constants, 4 runs (12 atoms, 135 k-points, 5 steps): 8 to 17 s each on 16 vCPUs, summing to 50 s.", "r²SCAN relaxation in a fixed cell for the elastic constants (12 atoms, 135 k-points, 2 steps): 15 s on 4 vCPUs (Intel Xeon).", "Together these used 14 vCPU-minutes."]}}